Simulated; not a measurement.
{"property": "core-level binding energies and their shifts (XPS)", "surface": "Si₀.₅Ge₀.₅(100)-(2×1), with one H on each dimer atom", "species": "ClF3 (chlorine trifluoride), after a reaction on the surface. It is split into Cl (bonded to the surface's Si) and 3 × F (bonded to the surface's Si). Within the adsorbate 3 Cl–F bonds opened. Within the slab 2 Si–Si bonds opened.", "structure_from": "r²SCAN+rVV10 in our DFT code relaxed it, after a search with a learned potential. That search was for the whole adsorbate and met this product on the way, so other products may lie lower, and the barrier to it wasn't calculated. In that functional it lies at -10.01 eV from the clean slab and the free adsorbate.", "series": ["Core levels of the products of the adsorption of fluorinating gases on Si₀.₅Ge₀.₅(100)-(2×1), with one H on each dimer atom, changing the gas", "Core levels of the products of the adsorption of the compounds MF3 on Si₀.₅Ge₀.₅(100)-(2×1), with one H on each dimer atom, changing the central atom M", "Core levels of the products of the adsorption of ClF3 on H-ended (100) faces, changing the semiconductor", "Core levels of the products of the adsorption of ClF3 on Si₀.₅Ge₀.₅(100), changing how the surface is ended"], "slab": "The slab was cut from the bulk crystal, with 7 atomic layers and an H-capped back. The lowest 2 layers and their H are held. Here its cell has 28 Si, 28 Ge, 24 H, Cl and 3 F in all, on 1.22 nm², which makes 0.82 of the added species per nm². The alloy is one random arrangement, with each layer half Ge and every dimer Si–Ge, whereas Ge gathers at a real face.", "definition": "A binding energy is the energy that takes one electron out of that atom's core shell, with the other electrons relaxed and the nuclei held, as in the main line of an X-ray photoelectron spectrum (XPS). It counts from the clean face's vacuum level, with the substrate's own lines held where they are on the clean face, as spectra are aligned in practice. A measured spectrum counts from the sample's Fermi level, and so lies several eV lower, so it's the distances between the lines here, the substrate's included, that compare with one. A shift is this line less the other, so that a positive one is a higher binding energy. Its initial-state part is the change in the depth of the shell's Kohn–Sham level without a hole, and its final-state part is the rest, which is negative where the hole is better screened. Satellites, multiplets and vibrations are left out.", "method": "Plane-wave PAW DFT in VASP 6.6.1, in r²SCAN, HSE06 and PBEsol, all on that one structure, with a cutoff of 450 eV, real-space projectors, Gaussian smearing of 0.05 eV, a shifted 2×2 mesh, and the Coulomb kernel cut off across the vacuum. The PAW files are Si_GW, Ge_d, H, Cl_GW and F. Each energy is the difference of two self-consistent total energies, with and without the hole (ΔSCF). The hole is spherical and has no spin, and the rest of the core is frozen. The runs have no spin. The electron leaves the slab. Our own classical correction turns the thin slab, with a hole in every cell, into a thick solid with one hole. It treats the hole as a charge in a layered dielectric (after Komsa and Pasquarello, Phys. Rev. Lett. 110, 095505, 2013), whose permittivity is the slab's own answer to a field in r²SCAN. With a hole the bands' fillings are held, with few or no empty bands, so VASP's warnings of too few bands and of their order are expected. The energy is minimised until a step gains under 3 meV, or for at most 16 steps (twice, if those still gain over 30), in PBEsol from the ground state's orbitals, and then in each other functional from the last one's. That aims at the state which grows out of the ground state, though where the hole pulls an empty level down, electrons can drift into it. Ge's 3d shell is in the valence, so a hole in its 3p shell stands in for one in 3d. HSE06 took one point of that mesh, plus r²SCAN's change from there to the whole mesh. Charges are Bader's, from critic2, and count the hole's own. They're only a rough guide to a shift, since a hole makes its atom's basin swell, and the border between two atoms of one element moves easily. So a species' gain of Bader electrons overstates what the hole draws from the slab, most of all where its atom is bonded to the surface. A bond here is a distance within about 0.4 Å of the sum of two covalent radii.", "scale": "The calculation gives only differences, so each functional is made to match one measured line of each element, which no shift depends on: Cl 2p3/2 at 207.39 eV in HCl gas (as given by Beach, 1985); F 1s at 694.31 eV in HF gas (as given by Beach, 1985); Si 2p3/2 at 107.1 eV in SiH4 gas (our estimate from the 107.3 eV that Ozaki et al., 2016 give for Si 2p, which we take for the doublet's centre); Ge 3d5/2 at 36.85 eV in GeH4 gas (our estimate from the unresolved doublet's 36.9 eV in Perry and Jolly, 1973, on a later calibration).", "known_errors": "Our lab check was on bare and ended faces of Si, Ge, diamond and SiC, small organic molecules on Si and Ge, and bare III–V faces. r²SCAN missed 31 measured shifts between two lines of one element in one sample by 0.12 eV on average, or 25% of their mean size (HSE06 by 0.12 eV and PBEsol by 0.14 eV), and by 0.6 at most, and had the right sign in 24 of the 25 of 0.2 eV or more. It missed 6 distances between lines of unlike elements by 0.17 eV on average, or 0.06% (HSE06 by 0.16 eV and PBEsol by 0.24 eV), and by 0.3 at most. In a change of those from one species or surface to another it missed by 0.23 eV, or 25% of the changes' mean size. That met our own marks. On the molecules by which we chose the PAW files, r²SCAN's shifts differed on average from those of all-electron PySCF, whose whole core relaxes, by 0.09 eV for Cl (3%; 7 molecules; 0.03 eV in the final-state part alone), 0.03 eV for F (3%; 8 molecules; 0.01 eV in the final-state part alone), 0.18 eV for Si (7%; 6 molecules; 0.11 eV in the final-state part alone) and 0.04 eV for Ge (1%; 5 molecules; 0.10 eV in the final-state part alone). In tests on a few insulators and semiconductors, a line moved by 0.03 eV on average and 0.16 at most with the holes twice as far apart, at the same coverage (21 holes, in PBEsol); by 0.03 eV on average and 0.10 at most with a thicker slab (9 holes, in PBEsol); by 0.01 eV on average and 0.08 at most with a finer k-mesh (15 holes, in PBEsol); by 0.03 eV on average and 0.13 at most with a cutoff of 600 eV and exact projectors (9 holes, in r²SCAN). Between our thin slabs of one compound, the distance of the substrate's own lines from each other varies by up to about 0.4 eV (0.7 in SrTiO₃). No shift of a surface species from a free molecule was checked against measurements, and such a one also has the error of the face's vacuum level. The lines are for this coverage, and include the field of the species in the other cells. In three PBEsol tests outside metals, a quarter of the coverage moved a line by 0.14 to 0.37 eV, or 14 to 27% of the species' change to the vacuum level. A line also depends on its structure: bonds 0.02 Å shorter moved one molecule's Hf 4f by 0.22 eV.", "substrate": {"about": "Its own lines are of a hole on one atom near the clean slab's middle, which is only 4 Å under its outermost atoms, moved by their initial-state shifts to the mean of that element's atoms there.", "binding_energy_eV": {"Si 2p3/2": {"r²SCAN": 103.95, "HSE06": 104.0, "PBEsol": 104.08}, "Ge 3d5/2": {"r²SCAN": 33.63, "HSE06": 33.68, "PBEsol": 33.69}}, "standard_deviation_of_those_atoms'_levels_in_r²SCAN_eV": {"Si": 0.18, "Ge": 0.12}, "electronic_permittivity_in_the_slab's_middle_in_r²SCAN": 12.1, "change_of_the_vacuum_level_from_the_clean_face's_in_r²SCAN_eV": 0.38}, "lines": [{"line": "Cl 2p3/2", "atom": "Cl1", "which_is": "Cl, bonded to Si of the surface", "atoms_like_it_with_itself": 1, "bond_lengths_ang": {"surface Si": [2.07]}, "height_over_the_clean_face's_outermost_heavy_atom_ang": 2.2, "binding_energy_eV": {"r²SCAN": 203.76, "HSE06": 203.7, "PBEsol": 203.73}, "shifts": [{"from": "free ClF3's Cl bonded to 3 F", "eV": {"r²SCAN": -9.02, "HSE06": -9.42, "PBEsol": -8.85}, "initial-state_part_in_r²SCAN_eV": -6.36, "final-state_part_in_r²SCAN_eV": -2.66}], "in_r²SCAN": {"bader_charge_without_and_with_the_hole_e": [-0.74, -0.01], "species'_gain_of_bader_electrons_with_the_hole": 0.28, "correction_for_the_hole's_images_already_included_eV": 2.63}}, {"line": "F 1s", "atom": "F2", "which_is": "F, bonded to Si of the surface", "atoms_like_it_with_itself": 2, "bond_lengths_ang": {"surface Si": [1.62]}, "height_over_the_clean_face's_outermost_heavy_atom_ang": 0.5, "binding_energy_eV": {"r²SCAN": 690.19, "HSE06": 690.05, "PBEsol": 690.12}, "shifts": [{"from": "free ClF3's F bonded to Cl (the mean of 3 such atoms, at 693.16 eV in r²SCAN, which lie from 692.35 to 694.77)", "eV": {"r²SCAN": -2.97, "HSE06": -3.07, "PBEsol": -3.05}, "initial-state_part_in_r²SCAN_eV": -1.45, "final-state_part_in_r²SCAN_eV": -1.52}], "in_r²SCAN": {"bader_charge_without_and_with_the_hole_e": [-0.87, -0.07], "species'_gain_of_bader_electrons_with_the_hole": 0.17, "range_of_the_like_atoms'_initial-state_shifts_from_this_one_eV": [0.0, 0.11], "correction_for_the_hole's_images_already_included_eV": 2.35}}, {"line": "F 1s", "atom": "F3", "which_is": "F, bonded to Si of the surface", "atoms_like_it_with_itself": 1, "bond_lengths_ang": {"surface Si": [1.65]}, "height_over_the_clean_face's_outermost_heavy_atom_ang": -1.9, "binding_energy_eV": {"r²SCAN": 690.33, "HSE06": 690.18, "PBEsol": 690.22}, "shifts": [{"from": "free ClF3's F bonded to Cl (the mean of 3 such atoms, at 693.16 eV in r²SCAN, which lie from 692.35 to 694.77)", "eV": {"r²SCAN": -2.83, "HSE06": -2.93, "PBEsol": -2.96}, "initial-state_part_in_r²SCAN_eV": -0.84, "final-state_part_in_r²SCAN_eV": -1.99}], "in_r²SCAN": {"bader_charge_without_and_with_the_hole_e": [-0.9, -0.12], "species'_gain_of_bader_electrons_with_the_hole": 0.17, "correction_for_the_hole's_images_already_included_eV": 2.2}}, {"line": "Si 2p3/2", "atom": "Si4", "which_is": "surface Si bonded to Si and Ge, and to 2 F of the species", "atoms_like_it_with_itself": 1, "bond_lengths_ang": {"Si": [2.36], "Ge": [2.4], "species F": [1.61, 1.62]}, "height_over_the_clean_face's_outermost_heavy_atom_ang": -0.6, "binding_energy_eV": {"r²SCAN": 106.11, "HSE06": 106.16, "PBEsol": 106.02}, "shifts": [{"from": "the substrate's own line", "eV": {"r²SCAN": 2.15, "HSE06": 2.16, "PBEsol": 1.93}, "initial-state_part_in_r²SCAN_eV": 1.3, "final-state_part_in_r²SCAN_eV": 0.85}], "in_r²SCAN": {"bader_charge_without_and_with_the_hole_e": [1.68, 1.19], "correction_for_the_hole's_images_already_included_eV": 2.26}}, {"line": "Si 2p3/2", "atom": "Si5", "which_is": "surface Si bonded to 2 Si and Ge, and to F of the species", "atoms_like_it_with_itself": 1, "bond_lengths_ang": {"Si": [2.32, 2.35], "Ge": [2.34], "species F": [1.65]}, "height_over_the_clean_face's_outermost_heavy_atom_ang": -2.9, "binding_energy_eV": {"r²SCAN": 104.99, "HSE06": 105.05, "PBEsol": 105.0}, "shifts": [{"from": "the substrate's own line", "eV": {"r²SCAN": 1.04, "HSE06": 1.05, "PBEsol": 0.92}, "initial-state_part_in_r²SCAN_eV": 0.68, "final-state_part_in_r²SCAN_eV": 0.36}], "in_r²SCAN": {"bader_charge_without_and_with_the_hole_e": [0.73, -0.19], "correction_for_the_hole's_images_already_included_eV": 2.18}}, {"line": "Si 2p3/2", "atom": "Si6", "which_is": "surface Si bonded to H and 2 Ge, and to Cl of the species", "atoms_like_it_with_itself": 1, "bond_lengths_ang": {"H": [1.49], "Ge": [2.39, 2.48], "species Cl": [2.07]}, "height_over_the_clean_face's_outermost_heavy_atom_ang": 0.8, "binding_energy_eV": {"r²SCAN": 105.0, "HSE06": 105.04, "PBEsol": 105.0}, "shifts": [{"from": "the substrate's own line", "eV": {"r²SCAN": 1.05, "HSE06": 1.04, "PBEsol": 0.92}, "initial-state_part_in_r²SCAN_eV": 0.68, "final-state_part_in_r²SCAN_eV": 0.37}], "in_r²SCAN": {"bader_charge_without_and_with_the_hole_e": [1.51, 0.69], "correction_for_the_hole's_images_already_included_eV": 2.37}}], "agreement_of_the_functionals": {"shifts_whose_sign_they_agree_on": 6, "shifts_whose_sign_they_disagree_on": 0, "their_mean_span": "0.21 eV, or 7% of the shifts' mean size"}, "clean_face's_top_atoms'_binding_energies_in_r²SCAN_eV": ["Si bonded to H and 3 Ge, 0.0 Å deep: 104.17", "Si bonded to H, Si and 2 Ge, 0.1 Å deep: 104.14", "Si bonded to H, 2 Si and Ge, 0.1 Å deep: 104.13", "Si bonded to Si and 3 Ge, 1.3 Å deep: 103.95"], "structure": {"about": "In Å, with z along the outward normal. The atoms with lines are numbered, and the rest of the species and the slab's nearest atoms follow.", "cell_ang": [[11.067, 0.0, 0.0], [0.0, 11.067, 0.0], [0.0, 0.0, 22.0]], "atoms": ["Cl1 0.00 0.00 0.00", "F2 0.06 -3.61 -1.78", "F3 -0.78 -0.49 -4.18", "Si4 -0.18 -2.37 -2.80", "Si5 -1.97 0.18 -5.12", "Si6 0.37 1.42 -1.47", "F 0.94 -1.34 -2.30", "H 0.95 2.53 -0.65", "Si -3.26 1.36 -3.58", "Ge -0.57 1.46 -6.49", "Si -3.27 -1.37 -6.32", "Si 0.88 -3.00 -4.81", "Ge -1.64 2.47 -2.21", "Ge -2.49 -2.20 -2.17", "Ge 2.03 1.42 -3.31", "H 1.20 5.41 -0.89", "Si 1.47 5.04 -2.30", "H -2.51 -2.68 -0.71", "Si 2.42 6.72 -3.64", "H -2.33 3.04 -0.96", "Ge 3.17 3.31 -2.29", "H 3.64 8.07 -0.88", "Ge -0.46 4.18 -3.47", "Si -4.16 -0.44 -2.37"]}, "run_times": ["the ground state of a slab in VASP, in PBEsol and then r²SCAN, with its answer to a field (84 atoms): 835 s on 16 vCPUs (AMD EPYC).", "the ground state of a slab in VASP, in PBEsol and then r²SCAN and then HSE06 (84 atoms): 910 s on 16 vCPUs (AMD EPYC).", "a core hole of a slab in VASP, in PBEsol and then r²SCAN, 6 runs (84 atoms): 265 to 480 s each on 16 vCPUs (AMD EPYC, Intel Xeon).", "a core hole of a slab in VASP, in PBEsol and then r²SCAN and then HSE06, 6 runs (84 atoms): 554 to 1,075 s each on 16 vCPUs (AMD EPYC, Intel Xeon)."]}